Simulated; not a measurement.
{"formula": "Mg2Co5GaB2", "space_group": "P4/mbm", "property": "plasma frequency and Fermi velocity", "method": {"name": "r²SCAN", "program": "The DFT code and BoltzTraP2 26.3.1", "known_error": "In our tests on 28 metals, its plasma frequencies missed the measured ones by 13% in the median and were mostly too high, most of all in the magnets Fe and FeSn, at 1.7 and 2.6 times the measured."}, "notes": ["BoltzTraP2 interpolated the bands from 1656 irreducible k-points. The sums over the Fermi surface are at 300 K, without spin–orbit coupling. The plasma frequency is Drude's, unscreened. All electrons are taken to have one mean free path λ, which isn't calculated. Correlations that make electrons heavier are left out.", "The remaining notes are on the crystal's structure and ground state.", "r²SCAN puts the magnetic metals Cr, Fe and Co too low in energy beside many of their compounds, so one that has been made can seem unstable, most of all where that element is among its competing phases."], "structure": {"cell": {"a": 8.737, "c": 2.762}, "sites": [["Mg", "4g", 0.1765, 0.6765, 0], ["Co", "2c", 0, 0.5, 0.5], ["Co", "8j", 0.0691, 0.2207, 0.5], ["Ga", "2a", 0, 0, 0], ["B", "4g", 0.3774, 0.8774, 0]], "relaxed_in": "r²SCAN", "starting_structure": "a calculated one from the Alexandria database"}, "values": {"plasma_frequency_eV": 3.44, "rms_fermi_velocity_1e5_m_per_s": 3.42, "resistivity_times_mean_free_path_1e-16_ohm_m2": 15.3, "lowest_plasma_frequency_eV": 2.71, "highest_plasma_frequency_eV": 4.57, "resistivity_times_mean_free_path_along_best_axis_1e-16_ohm_m2": 9.21, "resistivity_times_mean_free_path_along_worst_axis_1e-16_ohm_m2": 23.0}, "ground_state": {"method": "r²SCAN", "program": "dft", "energy_above_hull_meV_per_atom": 16, "magnetic_order": "none"}, "notes_on_the_results": {"notes": ["The plasma frequency is 2.71 eV in the ab plane and 4.57 along c, with a root mean square of 3.44. On their own k-mesh, these sums have 0.41 states per eV and atom at the Fermi level.", "The resistivity times λ is 23.0 × 10⁻¹⁶ Ω m² in the ab plane and 9.21 along c, with a harmonic mean of 15.3."]}, "run_times": {"this_property": ["r²SCAN single point with band energies, 11 runs (20 atoms, 224 k-points): from 11 s (bands at 54 k-points) to 42 s (bands at 320 k-points) on 16 vCPUs (AMD EPYC), summing to 5.4 min.", "BoltzTraP2, band interpolation and Boltzmann transport, 5 runs (20 atoms): from 3 s (13 bands, 54 irreducible k-points) to 24 s (16 bands, 1,656 irreducible k-points) on 4 vCPUs (Intel Xeon), summing to 44 s.", "Together these used 89 vCPU-minutes."]}}